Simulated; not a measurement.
{"formula": "Y3Sc2Al3O12", "space_group": "Ia-3d", "property": "relaxed structure and ground state", "method": {"name": "optB86b-vdW", "program": "VASP 6.6.1", "in_general": "The crystal is relaxed with density functional theory in VASP, a plane-wave PAW code, using optB86b-vdW, a nonlocal van der Waals functional, with spin. DFT starts from a learned potential's guess (PET-MAD or PET-OMat) where that lies near the starting structure, and from the starting structure too where the guess goes far. A few collinear magnetic orders are tried wherever a moment survives, and the relaxation keeps the starting symmetry unless such an order lowers it. All this is at 0 K, for perfectly ordered crystals, without zero-point energy, spin–orbit coupling or a Hubbard U. VASP gives the energies, forces and stresses, and our own optimiser moves the atoms and the cell, with the stress corrected for the finite cutoff."}, "values": {"volume_Å3_per_atom": 11.76, "density_g_per_cm3": 4.44, "formation_energy_eV_per_atom": -3.617, "band_gap_eV": 4.43, "least_direct_gap_eV": 4.43, "magnetic_order": "none"}, "structure": {"cell": {"a": 12.346}, "sites": [["Y", "24c", 0.125, 0, 0.25], ["Sc", "16a", 0, 0, 0], ["Al", "24d", 0.375, 0, 0.25], ["O", "96h", 0.0312, 0.0574, 0.6565]], "relaxed_in": "optB86b-vdW", "starting_structure": "a calculated one from the Materials Project", "before_relaxation": {"space_group": "Ia-3d", "cell": {"a": 12.447}, "sites": [["Y", "24c", 0.125, 0, 0.25], ["Sc", "16a", 0, 0, 0], ["Al", "24d", 0.375, 0, 0.25], ["O", "96h", 0.0313, 0.0565, 0.6568]]}}, "notes_on_the_results": {"notes": ["Relaxed Y₃Sc₂Al₃O₁₂: space group Ia-3d, 80 atoms in the primitive cell, 11.76 Å³ per atom, 4.44 g/cm³", "Neighbours: Y has 8 O (4 at 2.36 and 4 at 2.44 Å). Sc has 6 O at 2.09 Å [ScO₆ octahedron, angles 85 to 95°]. Al has 4 O at 1.78 Å [AlO₄ tetrahedron, angles 99 to 115°]. O has 1 Al at 1.78 Å, 1 Sc at 2.09 Å (Al–O–Sc 126°) and 2 Y at 2.36 and 2.44 Å. The shortest Y–Al distance is 3.09 Å, Y–Sc 3.45 Å, Sc–Al 3.45 Å, Y–Y 3.78 Å and Al–Al 3.78 Å.", "Formation energy: −3.617 eV per atom, from hcp Y (space group P6_3/mmc), hcp Sc (space group P6_3/mmc), fcc Al (space group Fm-3m) and O₂ molecules.", "Magnetism: no moments survive from a start with parallel spins.", "Band gap (optB86b-vdW): 4.43 eV, direct, at Γ."]}, "run_times": {"this_calculation": ["The learned potential PET-MAD, first guess at the structure, which DFT may not use (80 atoms): 20 s on 4 vCPUs (AMD EPYC).", "VASP, optB86b-vdW single point, 2 runs (80 atoms): 14 min (3×3×3 k-mesh) and 15 min (2×2×2 k-mesh, spin-polarised, light settings) on 32 vCPUs.", "The learned potential PET-OMat, finite-difference Hessian to precondition DFT's relaxation (80 atoms): 16 s on 4 vCPUs (AMD EPYC).", "VASP, optB86b-vdW relaxation (80 atoms, 2×2×2 k-mesh, 3 steps): 40 min on 32 vCPUs (Intel Xeon).", "VASP, optB86b-vdW single point with band energies (80 atoms, 3×3×3 k-mesh, bands at 10 k-points): 24 min on 32 vCPUs (Intel Xeon).", "Together these used 49 vCPU-hours."]}}